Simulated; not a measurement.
{"formula": "Cs2La2CeSe6", "space_group": "C2/m", "property": "electric field gradients and quadrupole couplings", "method": {"name": "r²SCAN+rVV10", "program": "dft", "known_error": "In our tests on 74 crystals, 83 quadrupole couplings of various elements lay typically 10% from the measured ones, and within 25% four times in five, though small ones can be far off."}, "notes": ["The gradients are for atoms at rest. Vzz is the tensor's principal value of largest size. A coupling is the size of eQVzz/h, for the isotope's tabulated quadrupole moment Q (Stone, IAEA, INDC(NDS)-0833, 2021). A site's number counts its element's sites in the structure's order.", "Spin–orbit coupling is left out, which can move the gradients at and beside Ce. In our tests it moved some heavy elements' by next to nothing, and Bi's in Bi₂Se₃ by over half.", "The remaining notes are on the crystal's structure and ground state.", "r²SCAN leaves the 4f electron of trivalent Ce at the Fermi level, which can make an insulator a metal. A partly filled 4f shell has several states in r²SCAN, and a calculation can end in one that is up to 0.1 eV per atom above the lowest.", "The gap in r²SCAN+rVV10 is typically 20 to 30% too narrow, by our tests."], "caution": "The crystal's structure or ground state is in some doubt; see the notes after the results.", "values": {"sites": {"Cs": {"Vzz_1e21_V_per_m2": -9.43, "asymmetry": 0.12, "isotope": "133Cs", "quadrupole_coupling_size_MHz": 0.783, "highest_NQR_line_MHz": 0.167}, "La": {"Vzz_1e21_V_per_m2": 5.74, "asymmetry": 0.02, "Vzz_axis": "at 60° to its shortest bond (to Se)", "isotope": "139La", "quadrupole_coupling_size_MHz": 28.6, "highest_NQR_line_MHz": 6.12}, "Ce": {"Vzz_1e21_V_per_m2": 4.95, "asymmetry": 0.15}, "Se1": {"Vzz_1e21_V_per_m2": 1.5, "asymmetry": 0.04}, "Se2": {"Vzz_1e21_V_per_m2": 1.69, "asymmetry": 0.23}}}, "structure": {"cell": {"a": 7.567, "b": 13.026, "c": 8.796, "beta": 106.97}, "sites": [["Cs", "4g", 0, 0.1704, 0], ["La", "4h", 0, 0.3339, 0.5], ["Ce", "2c", 0, 0, 0.5], ["Se", "4i", 0.2533, 0, 0.3136], ["Se", "8j", 0.2228, 0.16, 0.6865]], "relaxed_in": "r²SCAN+rVV10", "starting_structure": "a calculated one from the Alexandria database"}, "ground_state": {"method": "r²SCAN+rVV10", "program": "dft", "energy_above_hull_meV_per_atom": 49, "magnetic_order": "none"}, "notes_on_the_results": {"notes": ["The remaining notes are on the crystal's structure and ground state.", "Its Ce comes out tetravalent, with no moment, which is doubtful in a compound without N, O, F or Cl: in our tests Ce was trivalent in all 30 such compounds that had a gap and a measured structure, though most of their formulas ask for that. So the real crystal, if it exists, may have moments on Ce, and then a narrower gap or none, whatever the method's usual error."]}, "run_times": {"this_property": ["r²SCAN+rVV10 single point with electric field gradients (11 atoms, 100 k-points): 48 s on 16 vCPUs (Intel Xeon)."]}}